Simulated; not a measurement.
{"molecule": "NBr", "what": "The cross section and rate for the ionisation of nitrogen monobromide by electrons, with its polarisability, in the gas", "formula": "BrN", "about": "Each species is calculated as one molecule in vacuum, in its lowest form found. Molecules are chosen to fill series, and some have never been made.", "series": ["The ions of MBr, in the gas", "The ions of NX, in the gas", "The ions of NHₙBr, in the gas", "The ions of NFₙBr, in the gas", "The ions of NClₙBr, in the gas", "The ions of NBrₙ, in the gas"], "method": {"structure": "The lowest form found of the neutral, a triplet, from starts that the learned potential OrbMol-v2 proposed. It was relaxed in ωB97X-D3(BJ), in PySCF.", "cross_section": "The binary-encounter-Bethe (BEB) model of Kim and Rudd (Phys. Rev. A 50, 3954), a formula with no fitted constant, on the binding and kinetic energies of Hartree–Fock orbitals from PySCF 2.15.1. Those are in def2-TZVP. The level with the largest share (86%) of the orbital that ωB97X-D3(BJ)'s ion lacks is moved to ωB97M-V's vertical ionisation energy, as is any that lies above that, and the others keep Hartree–Fock's energies, which are often too deep. The rates depend strongly on those levels, so they're rougher than the peak. It's the total over all the ions that a collision gives, but leaves out excitation followed by autoionisation. Orbitals of like energies are listed together. Atoms beyond Ne have that basis uncontracted, and SBKJC core potentials, after Huo and Kim (Chem. Phys. Lett. 319, 576). Ionisation from those cores is left out.", "on_G₀W₀'s_levels": "The same sum, on ωB97X-D3(BJ)'s orbitals in that basis, with their binding energies from PySCF's G₀W₀ (density-fitted, by analytic continuation), and with no level moved. Each estimates a band of the photoelectron spectrum, without spin–orbit coupling, though beyond about 20 eV a real band often breaks up into satellites. Levels that DFT puts deeper than 40 eV only keep DFT's energies, and are marked so. A level's make-up is Löwdin's, in the free atoms' orbitals. Each spin has levels of its own, which only roughly stand for the ion's multiplets.", "dipole_and_polarisability": "ωB97M-V without its VV10 term, in PySCF, with all electrons in x2c-TZVPPall and diffuse functions. The polarisability is the electronic part alone, from the dipole in small static fields."}, "checks_against_measurements": ["On 13 measured peak cross sections of main-group molecules (etchants, CO2 and halides of Si, Ga, Ge and Sn), BEB on Hartree–Fock's levels is off by a mean of 1.54 Å² (20.6%), and it misses the limits that were set beforehand (20% in values, 50% in their differences, and 85% of those with the right sign). Its mean signed error is -9.8%, and its largest is 3.71 Å². Its differences between related molecules are 38% off, and 10 of the 11 that are clearly not zero have the right sign. On those 13, BEB on G₀W₀'s levels is off by 22.7%, and misses the limits too. On 7 more (alcohols, oxides of nitrogen and C2H2), which are too few to judge, the two are off by 12.5% and 20.6%, or 16.1% and 19.5% with a rough value for SiMe4.", "The rates, and the cross sections away from the peak, aren't checked.", "On 240 measured photoelectron bands up to 20 eV, of 50 small closed-shell molecules with no metal (matched in order), G₀W₀ is off by a mean of 0.24 eV (1.6%) and at most 1.0 eV, which passes the limit of 3% that was set beforehand. On 58 measured first bands of closed shells, many with heavy atoms, G₀W₀ is off by a mean of 0.15 eV (1.3%) and at most 0.5 eV, which passes the limit of 3% that was set beforehand. Radicals' aren't checked.", "On 16 measured polarisabilities (of hydrides, halides, three metallocenes and OsO4), ωB97M-V is off by a mean of 0.31 Å³ (3.6%), which passes the limit of 6% that was set beforehand, as do its trends. It had no case like this one, so this counts as unchecked."], "doubts": ["Some of these results are doubtful; see the notes after them."], "vertical_ionisation_energy_eV": {"ωB97M-V": 10.69, "PBE0-D3(BJ)": 10.78, "r²SCAN-D4": 10.74, "B2GP-PLYP-D3(BJ)": 10.89, "CCSD(T)": 10.51}, "Hartree–Fock_orbitals_[binding_eV,kinetic_eV,electrons]": [[11.5, 27.5, 2, "moved to the ionisation energy"], [12.5, 18.3, 2], [13.6, 36.4, 1], [15.3, 38.0, 1], [17.0, 43.5, 2], [22.2, 42.5, 1], [26.5, 32.6, 1], [31.1, 22.3, 1], [34.4, 44.7, 1], [426.2, 602.4, 2]], "BEB_cross_section_Å²": {"12 eV": 0.162, "15 eV": 0.815, "20 eV": 2.05, "30 eV": 3.7, "50 eV": 5.04, "70 eV": 5.29, "100 eV": 5.11, "200 eV": 4.01, "500 eV": 2.33, "1000 eV": 1.4}, "its_peak": {"eV": 72, "Å²": 5.29}, "BEB_rate_coefficient_for_Maxwellian_electrons_m³_per_s": {"kT = 2 eV": {"value": 1.2e-16, "with_the_methods'_highest_and_lowest_ionisation_energies": [1.1e-16, 1.3e-16]}, "kT = 3 eV": {"value": 1e-15, "with_the_methods'_highest_and_lowest_ionisation_energies": [9.8e-16, 1.1e-15]}, "kT = 5 eV": {"value": 7.1e-15, "with_the_methods'_highest_and_lowest_ionisation_energies": [6.9e-15, 7.4e-15]}, "kT = 10 eV": {"value": 3.7e-14, "with_the_methods'_highest_and_lowest_ionisation_energies": [3.7e-14, 3.8e-14]}}, "on_G₀W₀'s_levels": {"G₀W₀_levels_[binding_eV,kinetic_eV,electrons,make-up]": [[10.8, 36.9, 2, "57% Br 4p, 43% N 2p"], [12.6, 19.7, 2, "85% Br 4p"], [13.3, 38.6, 1, "46% N 2p, 32% Br 4p"], [14.4, 33.1, 2, "56% N 2p, 43% Br 4p"], [14.5, 39.2, 1, "50% N 2p, 33% Br 4p"], [20.7, 43.4, 1, "50% N 2s, 29% Br 4s"], [22.8, 41.4, 1, "45% Br 4s, 42% N 2s"], [27.5, 24.3, 1, "62% Br 4s, 25% N 2s"], [28.9, 33.6, 1, "46% Br 4s, 41% N 2s"], [394.6, 601.6, 2, "100% N 1s", "DFT's"]], "BEB_cross_section_Å²": {"12 eV": 0.121, "15 eV": 0.752, "20 eV": 2.1, "30 eV": 3.89, "50 eV": 5.34, "70 eV": 5.62, "100 eV": 5.44, "200 eV": 4.27, "500 eV": 2.48, "1000 eV": 1.49}, "its_peak": {"eV": 72, "Å²": 5.62}, "BEB_rate_coefficient_for_Maxwellian_electrons_m³_per_s": {"kT = 2 eV": 1.1e-16, "kT = 3 eV": 1e-15, "kT = 5 eV": 7.2e-15, "kT = 10 eV": 3.9e-14}, "agreement": "Its first level, at 10.80 eV, is within 1% of ωB97M-V's vertical ionisation energy without its spin–orbit shift. Its peak is 6% above that on Hartree–Fock's levels, and its rate at kT = 3 eV is 4% below theirs."}, "in_ωB97M-V": {"dipole_moment_D": 1.36, "mean_polarisability_Å³": 4.43}, "atoms_in_ωB97X-D3(BJ)_Å": "N 0.000 0.000 0.000; Br -1.582 -0.698 0.370", "notes_on_the_results": {"doubts": ["In ωB97M-V, NBr⁺ at the neutral's structure is a mixture of spins (⟨S²⟩ is 0.90, against 0.75 for a pure doublet), and no energy is corrected for that."]}, "run_times": ["ωB97X-D3(BJ) relaxations of a neutral species, with its vibrations, and its single points in four functionals and with spin–orbit coupling, and its ions at that structure, its Hartree–Fock orbitals and its dipole in small fields, in PySCF (2 atoms): 68 s on 4 vCPUs (Intel Xeon).", "ωB97X-D3(BJ) single points of a neutral and its cation, with the neutral's Hartree–Fock orbitals and G0W0 levels, in PySCF (2 atoms): 18 s on 4 vCPUs (AMD EPYC)."]}